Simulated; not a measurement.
{"formula": "MgGa2TeO6", "space_group": "C2/c", "property": "spin–orbit splittings at the band edges", "method": {"name": "r²SCAN with spin–orbit coupling", "program": "dft", "known_error": "In our tests on 11 semiconductors with no atom heavier than tellurium, r²SCAN's split-off energies were typically 5% under the measured ones (in Carrier and Wei, arXiv:cond-mat/0403409), while its gaps are usually too narrow, and its spin splittings have had only one test against measurement (Sakano et al., arXiv:1205.3005)."}, "notes": ["The bands, and so the gap, were made self-consistent with spin–orbit coupling, with no atom moved.", "The crystal has an inversion, which with time reversal keeps every level twofold, so no band's spins are split.", "Coordinates of k are in the reciprocal axes of the conventional cell.", "The remaining notes are on the crystal's structure and ground state.", "The gap in r²SCAN is typically 20 to 30% too narrow, by our tests."], "structure": {"cell": {"a": 10.369, "b": 8.609, "c": 5.509, "beta": 103.03}, "sites": [["Mg", "4e", 0, 0.0926, 0.25], ["Ga", "8f", 0.2126, 0.4009, 0.2628], ["Te", "4e", 0, 0.7174, 0.25], ["O", "8f", 0.0994, 0.1075, 0.6406], ["O", "8f", 0.1173, 0.2358, 0.1021], ["O", "8f", 0.1658, 0.4303, 0.559]], "relaxed_in": "r²SCAN", "starting_structure": "a calculated one from the Alexandria database"}, "values": {"r²SCAN_gap_without_the_coupling_eV": 3.45, "r²SCAN_gap_with_the_coupling_eV": 3.41, "valence_top_at": "near k = (0.75, 0.25, 0.17)", "conduction_bottom_at": "zone-boundary point k = (1, 0, 0)", "valence_spin_splitting_meV": 0, "valence_spin_splitting_coefficient_α_eV_Å": 0, "conduction_spin_splitting_meV": 0, "conduction_spin_splitting_coefficient_α_eV_Å": 0}, "ground_state": {"method": "r²SCAN", "program": "dft", "energy_above_hull_meV_per_atom": 57, "magnetic_order": "none"}, "notes_on_the_results": {"notes": ["Without the coupling, neither edge is a threefold level that lies clear of the other bands, so no split-off energy is given."]}, "run_times": {"this_property": ["r²SCAN+SOC single point with band energies (20 atoms, 48 k-points, with a search for the band edges over many further k-points): 13 s on 16 vCPUs (AMD EPYC)."]}}